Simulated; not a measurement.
{"formula": "RuGa3", "space_group": "P4_2/mnm", "property": "quasiparticle band gap", "method": {"name": "G₀W₀ from r²SCAN, without phonons or spin–orbit coupling, but for the values that name the coupling", "program": "dft", "known_error": "In our tests on nine compounds of Fe, Co, Ni, Ru or Pt without moments, whose gaps are under 3 eV, G₀W₀ from r²SCAN missed the measured gap by 0.25 eV on average, and was usually too wide."}, "notes": ["For the gap with spin–orbit coupling, each band edge is moved as the coupling moves it in r²SCAN.", "The DFT code gives the quasiparticle levels, and our own scripts extrapolate them in plane waves and k-points and interpolate them onto a denser mesh of k-points.", "Coordinates of k are in the reciprocal axes of the conventional cell."], "structure": {"cell": {"a": 6.461, "c": 6.727}, "sites": [["Ru", "4f", 0.1598, 0.1598, 0], ["Ga", "4c", 0, 0.5, 0], ["Ga", "8j", 0.3455, 0.3455, 0.2655]], "relaxed_in": "r²SCAN", "starting_structure": "a measured one from the Crystallography Open Database"}, "values": {"band_gap_eV": 0.79, "gap_type": "indirect", "valence_top_at": "near k = (0.43, 0.43, 0.5)", "conduction_bottom_at": "near k = (0.01, 0.01, 0.38)", "least_direct_gap_eV": 1.12, "least_direct_gap_at": "M", "numerical_error_eV": 0.08, "quasiparticle_weight_at_valence_top": 0.77, "quasiparticle_weight_at_conduction_bottom": 0.77, "gap_between_the_same_states_in_r²SCAN_eV": 0.58, "gap_between_the_same_states_with_bare_exchange_eV": 4.9, "band_gap_with_spin_orbit_eV": 0.8, "least_direct_gap_with_spin_orbit_eV": 1.13}, "ground_state": {"method": "r²SCAN", "program": "dft", "energy_above_hull_meV_per_atom": 0, "band_gap_eV": 0.58, "magnetic_order": "none"}, "notes_on_the_results": {"notes": ["On 54 k-points, with the screening and the empty bands cut off at 100 eV, G₀W₀'s gap is an unconverged 0.73 eV. Extrapolating the mesh, from 16 and 54 points, changes that by 0.00 eV. Extrapolating the basis, by runs with harder PAW files and cutoffs of up to 260 eV on a coarser mesh, and by a remainder that is fitted to higher cutoffs in small cells, changes it by +0.06 eV. An edge lies between the mesh's points, where the correction is interpolated. The numerical error is about ±0.08 eV, mostly from the basis.", "Spin–orbit coupling changes r²SCAN's gap by under 0.02 eV."]}, "run_times": {"this_property": ["G₀W₀@r²SCAN quasiparticle energies with their ground state, 4 runs (16 atoms): from 9 s (2 k-points, 748 bands, 100 eV screening cutoff) to 56 s (2 k-points, 1,509 bands, 165 eV screening cutoff) on 4 vCPUs (AMD EPYC), summing to 2.3 min.", "G₀W₀@r²SCAN quasiparticle energies with their ground state, 2 runs (16 atoms): 35 s (54 k-points, 748 bands, 100 eV screening cutoff) and 61 s (2 k-points, 2,831 bands, 260 eV screening cutoff) on 16 vCPUs (AMD EPYC).", "r²SCAN single point with band energies, 2 runs (16 atoms, 5×5×5 k-mesh): 11 s (bands at 11 k-points) and 13 s (bands at 4 k-points) on 4 vCPUs (AMD EPYC).", "r²SCAN+SOC single point with band energies (16 atoms, 54 k-points, with a search for the band edges over many further k-points): 16 s on 16 vCPUs (AMD EPYC).", "Together these used 41 vCPU-minutes."]}}